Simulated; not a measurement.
{"formula": "ZnSnO3", "space_group": "R3c", "property": "phonon-limited carrier mobility", "of": {"carriers": "electrons"}, "method": {"name": "Iterated Boltzmann equation with all phonons and electron–phonon matrix elements in PBEsol at the structure given, dipoles and quadrupoles included, on bands that our own script fitted to HSE06's, without spin–orbit coupling", "program": "ABINIT 10.8.3, and our DFT code for HSE06's bands", "known_error": "It leaves out defects, dopants, polarons and two-phonon scattering, and in our tests ten mobilities of crystals without oxygen came out 0.7 to 3.2 times those measured, and those of KTaO₃'s and anatase's electrons, which lie in bands of d states, five and eight times."}, "notes": ["Values without an axis are means over directions.", "The acoustic phonons' share is that of the resistivity's mean over directions, on the coarser mesh of wavevectors.", "The remaining notes are on the crystal's structure and ground state.", "The gap of an oxide of Zn, Cd, In or tetravalent Sn in r²SCAN is often half the real one."], "caution": "Some of these results are doubtful; see the notes after them.", "values": {"drift_mobility_300K_cm2_per_V_s": 240, "drift_mobility_by_axis_300K_cm2_per_V_s": {"a": 250, "c": 220}, "weighted_mobility_300K_cm2_per_V_s": 28, "diffusion_coefficient_300K_cm2_per_s": 6.2, "momentum_relaxation_time_300K_fs": 34, "acoustic_branches_share_of_resistance_to_nearest_5_percent": 5, "conductivity_mass_300K_in_electron_masses": 0.25, "density_of_states_mass_of_all_valleys_300K_in_electron_masses": 0.24, "effective_density_of_states_300K_1e19_per_cm3": 0.29, "modelled_seebeck_coefficient_at_1e18_per_cm3_300K_microvolt_per_K": -270, "modelled_highest_power_factor_300K_microwatt_per_cm_K2": 3.2, "electronic_permittivity": 4.2, "static_permittivity": 17.0, "highest_phonon_energy_meV": 87}, "structure": {"cell": {"a": 5.27, "c": 14.021}, "sites": [["Zn", "6a", 0, 0, 0], ["Sn", "6a", 0, 0, 0.2179], ["O", "18b", 0.0358, 0.3569, 0.2876]], "relaxed_in": "r²SCAN", "starting_structure": "a calculated one from the Materials Project"}, "ground_state": {"method": "r²SCAN", "program": "our DFT code", "energy_above_hull_meV_per_atom": 32, "magnetic_order": "none"}, "notes_on_the_results": {"notes": ["The electrons lie in one valley at Γ.", "The permittivities are PBEsol's, with its gap widened by 1.81 eV, as much as HSE06 widens it between PBEsol's edges. 1/ε∞ − 1/ε₀, together with the polar phonons' energy, sets how strongly those of long wavelength scatter. At shorter wavelengths the scattering keeps more of PBEsol's own screening.", "The Seebeck coefficient and the power factor are from a model with these carriers alone, in which the conductivity is a power of the energy, fitted to the Boltzmann equation's solution. The power factor is the highest within the doping that the model covers, at about 3 × 10¹⁸ per cm³. The model leaves out scattering by dopants, screening by their carriers, and phonon drag. In our tests on 19 samples of seven crystals, within the doping that it covers, it gave 0.3 to 1.4 times the measured Seebeck coefficients, and typically 0.8 times. It gave 1.2 to 6 times four measured power factors. Whether a crystal with so wide a gap can be doped that far isn't calculated. With a third as many wavevectors the power factor is 12% higher.", "With PBEsol's own bands (conductivity mass 0.2 mₑ) and electronic permittivity (5.0), the mobility would be about 1.5 times as high. With a third as many wavevectors for the carriers, the mobility is 13% higher, so a finer mesh would probably lower it further. That is for the mean. The coarser mesh gives 290 in the basal plane and 240 along c.", "So large a static permittivity rests on soft harmonic phonons, in a functional that didn't relax the structure, and may be far off. Seven such crystals got 0.5 to 4.7 times their measured values, and typically 1.2 times.", "The remaining notes are on the crystal's structure and ground state.", "Only estimates put some other structures of this formula higher, so one may still be lower. They rest partly on a stored DFT result in VASP's r²SCAN+rVV10, shifted by a fit to the scale of our DFT code's r²SCAN, and partly on a structure that a learned potential relaxed, and DFT didn't."]}, "run_times": {"this_property": ["ABINIT, PBEsol search for band valleys with its ground state (10 atoms): 9.4 min on 32 vCPUs (Intel Xeon).", "ABINIT, PBEsol DFPT electron–phonon coupling with its ground state and iterative Boltzmann mobilities (10 atoms, 3×3×3 q-mesh, k-meshes up to 66×66×66 near the band edge): 90 min on 60 vCPUs (Intel Xeon)."]}}